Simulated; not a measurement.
{"material": "amorphous SiO₂/largely crystalline HfO₂ with an oxide layer of 50% Dy and 50% Ga", "family": "dipole layers between amorphous silica and largely crystalline hafnia", "design": {"dopant": "Ga", "codopant": "Dy", "share": 50}, "added_cations_1e14_per_cm2": {"Dy": 3.63, "Ga": 3.63}, "method": "Learned potentials made this structure. NEP89 quenched the two films, and PET-MAD relaxed them, and then, with every mass set to 25 u, melted the middle of the stack at 5000 K, held it at 3200 K for 4.5 ps, cooled it to 1400 K in 9 ps and then to 100 K, and relaxed it. r²SCAN in our DFT code at 500 eV (PAW, Γ point, dipole correction) then relaxed it for up to 12 steps, towards 0.12 eV/Å. Atoms tagged 0 stayed where the potentials put them, and those tagged 2 moved as one body. The undoped stacks' and crystalline oxides' values were calculated beforehand in our DFT code, with the same PAW files. A threshold shift is the vacuum step of a blank, which is the same stack with a layer of HfO₂, less this stack's. The learned potential is poor for open 4f shells, so it melted Y in place of Dy, and only the DFT relaxation tells the two apart. There Dy is trivalent, with its 4f electrons held in the core, so their levels are left out of the gap.", "check_against_measurements": "This method missed its check: for six elements, differences between mean shifts were 0.32 V off, where 0.25 was allowed and predicting no change gives 0.44. That supports a large change's direction, and not its size. The other quantities are unchecked. Measured with Dy alone, in other stacks: about −0.25 V from a 1 nm cap, of which an unknown share reached the interface (Van Elshocht et al., Journal of Vacuum Science and Technology B 27, 209, 2009). No measured shift was compared for Ga.", "limits": "There is no silicon channel, gate metal or fixed charge, and the layer was put at the interface by hand. The potentials have no explicit long-range electrostatics. PET-MAD's energies favour large dipoles more than r²SCAN's do, so it probably exaggerates differences between layers. The slab's free faces can set its gap. The melt's height is fixed by an assumed volume for each oxide, which the added thickness mostly repeats.", "note": "This is one small glass. Its step scatters from glass to glass by 0.6 to 1.2 V, depending on the layer, so only the mean of many is a prediction. A state's shares are as our DFT code divides it among the atoms, and another division would give other shares.", "caution": "Some of these results are doubtful; see the notes after them.", "zero_of_the_shifts": "The blank only adds HfO₂ to HfO₂, which should shift nothing, yet its vacuum step lies 0.26 ± 0.05 V from that of the stack with no layer, for an unknown cause. So the zero of these shifts is unsure by about that much, and those from the blank were mostly more negative than the measured ones. This layer's mean shift is negative from the blank and positive from the stack with no layer, so the calculation doesn't show which way it moves a threshold.", "threshold_shift_of_all_cells_V": {"mean": -0.204, "standard_error": 0.069, "cells": 127, "mean_from_the_stack_with_no_layer": 0.061}, "r2SCAN": {"vacuum_step_hafnia_less_silica_eV": -1.32, "slab_gap_eV": 4.285, "highest_filled_state_shares": {"O": 0.95, "Si": 0.0, "Hf": 0.05, "Dy": 0.0, "Ga": 0.0}, "lowest_empty_state_shares": {"O": 0.61, "Si": 0.04, "Hf": 0.11, "Dy": 0.09, "Ga": 0.15}, "threshold_shift_V": -0.298, "largest_force_left_eV_per_angstrom": 0.076, "dopants": {"Dy": {"effective_coordination_number": 5.58, "oxygen_bond_angstrom": 2.283, "share_of_its_oxygens_on_Si": 0.38, "share_of_its_oxygens_on_Hf": 0.58}, "Ga": {"effective_coordination_number": 3.91, "oxygen_bond_angstrom": 1.835, "share_of_its_oxygens_on_Si": 0.5, "share_of_its_oxygens_on_Hf": 0.36}}, "Si_O_Si_bridges": 42, "oxygens_on_one_Si": 12, "O_O_bonds": 0}, "structure_from_the_learned_potentials": {"cell_angstrom": [10.5, 10.5, 29.0], "elements": "O O O O Si O Si O O O O O Si O O Si Si Si O Si Si O O O Si O Si O O Si O O O Si O O O O O Si Si O O Si O O O O O Si Si O O O O O O Si Si O Si O O O Si Si O O Si O O Si O O Hf Hf O O O O O O O O O Hf Hf O Hf O Hf Hf Hf Hf O O Hf O Hf O O O O O O O O Hf Hf O Hf Hf Hf O O O Hf O O O O O O Hf O Hf O O O O O O Hf Hf O O O Hf O O O O Hf Hf O Dy O Ga O O Dy O O O Ga O O Ga Dy Ga O O Dy O", "tags": "10110000110111101011100100001110110111110001000101110100000011100101001011211212112221121211122221221211121222221122222121121111121221211112221211111111111111111111", "positions_angstrom": [[4.053, 8.688, 9.96], [8.443, 6.073, 7.933], [5.969, 4.621, 12.271], [5.759, 9.528, 11.944], [9.724, 2.888, 8.415], [2.887, 0.908, 8.119], [4.263, 3.494, 7.087], [10.034, 6.24, 5.923], [0.699, 8.942, 10.314], [0.042, 3.803, 14.251], [4.219, 4.968, 6.42], [0.255, 7.591, 12.563], [3.42, 1.79, 9.41], [4.625, 6.407, 10.988], [3.77, 5.477, 13.385], [7.697, 0.242, 5.944], [0.883, 3.937, 15.701], [8.454, 5.959, 6.3], [8.089, 0.304, 11.416], [3.785, 4.978, 14.946], [5.058, 6.019, 12.531], [3.634, 6.554, 8.282], [2.22, 6.694, 6.117], [9.93, 2.132, 11.944], [1.938, 1.7, 7.033], [7.77, 4.581, 5.71], [6.352, 8.117, 6.204], [4.83, 7.526, 6.06], [9.97, 6.598, 10.282], [5.108, 9.826, 10.458], [7.408, 2.779, 11.521], [3.028, 2.708, 6.331], [8.899, 8.848, 9.121], [9.058, 5.614, 9.375], [8.655, 2.882, 7.227], [9.076, 1.914, 9.541], [2.445, 10.452, 17.575], [5.223, 7.427, 17.965], [2.314, 2.091, 10.57], [8.655, 1.764, 11.081], [7.491, 9.409, 8.587], [9.236, 10.458, 5.501], [0.541, 7.594, 8.018], [0.665, 7.432, 11.009], [6.641, 9.567, 5.472], [3.904, 3.24, 8.679], [10.012, 4.357, 9.049], [6.485, 9.878, 9.679], [6.643, 8.289, 7.787], [3.614, 7.097, 9.893], [7.512, 4.437, 11.715], [4.113, 1.494, 12.936], [7.672, 0.173, 7.578], [8.347, 8.801, 12.984], [0.144, 10.117, 7.786], [0.609, 8.67, 5.617], [5.844, 3.1, 6.916], [0.024, 8.908, 8.866], [0.727, 7.261, 6.418], [7.322, 1.73, 5.392], [9.698, 8.149, 13.726], [1.21, 2.453, 16.232], [2.135, 6.861, 10.587], [1.306, 0.767, 5.86], [0.179, 10.134, 6.155], [7.27, 9.901, 12.487], [0.671, 2.4, 7.833], [7.784, 5.151, 10.293], [3.73, 6.478, 6.684], [7.495, 7.1, 5.658], [4.493, 0.809, 10.173], [7.357, 3.101, 6.298], [2.646, 7.335, 17.91], [10.246, 1.643, 20.007], [7.479, 7.21, 23.18], [1.45, 3.826, 19.543], [10.311, 8.988, 19.867], [8.627, 1.96, 23.608], [10.39, 5.571, 19.911], [8.953, 3.711, 21.795], [7.627, 1.987, 19.806], [7.593, 8.972, 19.398], [3.377, 5.456, 23.605], [0.979, 3.707, 21.602], [0.94, 8.959, 23.56], [1.138, 0.15, 19.43], [9.097, 1.972, 18.432], [8.628, 8.958, 23.608], [6.508, 3.72, 19.5], [6.228, 3.712, 21.595], [3.817, 8.99, 18.369], [7.737, 0.444, 15.638], [1.209, 7.29, 19.473], [7.479, 3.71, 23.181], [3.383, 8.963, 23.604], [6.186, 8.961, 23.549], [4.819, 8.962, 22.075], [2.428, 5.628, 19.756], [10.07, 8.96, 22.086], [3.382, 1.96, 23.604], [7.684, 5.397, 19.687], [3.698, 3.71, 21.787], [7.735, 0.563, 17.723], [9.013, 6.933, 14.575], [2.251, 1.91, 19.524], [3.703, 7.21, 21.795], [4.738, 3.655, 15.04], [4.818, 1.962, 22.074], [7.482, 0.209, 23.181], [0.938, 1.961, 23.562], [10.07, 1.961, 22.087], [2.232, 3.708, 23.185], [6.39, 0.271, 19.428], [6.584, 2.063, 15.614], [8.951, 7.213, 21.79], [6.182, 5.461, 23.552], [2.232, 7.21, 23.185], [6.229, 7.208, 21.593], [0.981, 7.213, 21.601], [5.114, 5.497, 19.845], [3.702, 0.213, 21.788], [5.311, 3.866, 17.811], [6.918, 0.362, 13.76], [2.237, 0.21, 23.186], [2.391, 9.041, 19.805], [6.545, 7.156, 19.455], [2.745, 3.976, 17.956], [10.355, 3.603, 18.388], [5.098, 1.994, 19.844], [0.934, 5.464, 23.553], [7.893, 3.622, 17.798], [8.624, 5.463, 23.604], [4.816, 5.46, 22.076], [3.854, 5.663, 18.153], [6.186, 1.963, 23.548], [5.058, 0.101, 17.916], [7.826, 6.936, 17.729], [9.238, 5.399, 18.2], [5.111, 9.014, 19.98], [8.955, 0.21, 21.795], [0.981, 0.209, 21.605], [6.23, 0.209, 21.595], [8.953, 8.797, 17.949], [10.066, 5.463, 22.08], [2.23, 4.761, 15.347], [0.971, 0.27, 15.789], [1.385, 1.164, 13.634], [2.496, 1.576, 12.28], [10.195, 4.946, 16.299], [10.249, 0.134, 17.765], [3.733, 1.986, 17.96], [8.574, 4.762, 12.822], [4.462, 5.973, 16.042], [10.304, 7.264, 17.957], [6.419, 3.73, 16.331], [5.887, 6.993, 13.487], [10.485, 9.146, 14.707], [10.287, 2.082, 13.67], [6.703, 7.078, 15.535], [9.091, 5.094, 14.567], [7.832, 8.998, 16.151], [7.391, 4.991, 15.437], [5.784, 2.434, 13.484], [9.442, 1.249, 15.107]]}, "structure_after_r2SCAN": {"cell_angstrom": [10.5, 10.5, 29.0], "elements": "O O O O Si O Si O O O O O Si O O Si Si Si O Si Si O O O Si O Si O O Si O O O Si O O O O O Si Si O O Si O O O O O Si Si O O O O O O Si Si O Si O O O Si Si O O Si O O Si O O Hf Hf O O O O O O O O O Hf Hf O Hf O Hf Hf Hf Hf O O Hf O Hf O O O O O O O O Hf Hf O Hf Hf Hf O O O Hf O O O O O O Hf O Hf O O O O O O Hf Hf O O O Hf O O O O Hf Hf O Dy O Ga O O Dy O O O Ga O O Ga Dy Ga O O Dy O", "tags": "10110000110111101011100100001110110111110001000101110100000011100101001011211212112221121211122221221211121222221122222121121111121221211112221211111111111111111111", "positions_angstrom": [[4.008, 8.737, 9.941], [8.443, 6.073, 7.933], [5.996, 4.678, 12.217], [5.748, 9.566, 11.917], [9.724, 2.888, 8.415], [2.887, 0.908, 8.119], [4.263, 3.494, 7.087], [10.034, 6.24, 5.923], [0.729, 8.954, 10.294], [0.202, 3.982, 14.045], [4.219, 4.968, 6.42], [0.295, 7.665, 12.542], [3.417, 1.804, 9.391], [4.717, 6.464, 10.877], [3.825, 5.639, 13.25], [7.697, 0.242, 5.944], [0.996, 4.122, 15.512], [8.454, 5.959, 6.3], [8.059, 0.332, 11.318], [3.858, 5.146, 14.805], [5.145, 6.119, 12.425], [3.634, 6.554, 8.282], [2.22, 6.694, 6.117], [9.905, 2.178, 11.876], [1.938, 1.7, 7.033], [7.77, 4.581, 5.71], [6.352, 8.117, 6.204], [4.83, 7.526, 6.06], [10.006, 6.608, 10.276], [5.087, 9.851, 10.438], [7.395, 2.821, 11.452], [3.028, 2.708, 6.331], [8.896, 8.848, 9.132], [9.083, 5.633, 9.364], [8.655, 2.882, 7.227], [9.067, 1.897, 9.498], [2.624, 10.679, 17.35], [5.424, 7.652, 17.698], [2.315, 2.142, 10.534], [8.633, 1.79, 11.031], [7.491, 9.409, 8.587], [9.236, 10.458, 5.501], [0.541, 7.594, 8.018], [0.702, 7.452, 10.996], [6.641, 9.567, 5.472], [3.904, 3.24, 8.679], [10.012, 4.357, 9.049], [6.446, 9.886, 9.637], [6.643, 8.289, 7.787], [3.626, 7.132, 9.863], [7.528, 4.472, 11.66], [4.143, 1.484, 12.927], [7.672, 0.173, 7.578], [8.375, 8.9, 12.918], [0.144, 10.117, 7.786], [0.609, 8.67, 5.617], [5.844, 3.1, 6.916], [0.024, 8.908, 8.866], [0.727, 7.261, 6.418], [7.322, 1.73, 5.392], [9.736, 8.288, 13.667], [1.354, 2.644, 16.042], [2.172, 6.873, 10.593], [1.306, 0.767, 5.86], [0.179, 10.134, 6.155], [7.264, 9.964, 12.425], [0.671, 2.4, 7.833], [7.786, 5.209, 10.256], [3.73, 6.478, 6.684], [7.495, 7.1, 5.658], [4.487, 0.844, 10.172], [7.357, 3.101, 6.298], [2.83, 7.561, 17.696], [10.437, 1.872, 19.778], [7.668, 7.439, 22.948], [1.632, 4.045, 19.319], [10.493, 9.201, 19.638], [8.816, 2.19, 23.376], [10.58, 5.8, 19.69], [9.142, 3.941, 21.563], [7.818, 2.209, 19.605], [7.77, 9.183, 19.194], [3.565, 5.686, 23.374], [1.168, 3.937, 21.37], [1.129, 9.189, 23.329], [1.324, 0.378, 19.208], [9.274, 2.19, 18.217], [8.817, 9.188, 23.376], [6.691, 3.927, 19.288], [6.416, 3.942, 21.364], [3.998, 9.215, 18.138], [7.824, 0.617, 15.497], [1.392, 7.517, 19.245], [7.668, 3.94, 22.95], [3.571, 9.193, 23.372], [6.375, 9.191, 23.317], [5.007, 9.192, 21.843], [2.612, 5.853, 19.544], [10.259, 9.19, 21.854], [3.57, 2.19, 23.372], [7.866, 5.604, 19.483], [3.887, 3.94, 21.555], [7.913, 0.758, 17.556], [9.06, 7.067, 14.497], [2.441, 2.13, 19.279], [3.892, 7.44, 21.563], [4.742, 3.778, 14.919], [5.007, 2.192, 21.843], [7.671, 0.438, 22.949], [1.126, 2.191, 23.331], [10.259, 2.191, 21.855], [2.421, 3.938, 22.953], [6.566, 0.492, 19.204], [6.636, 2.216, 15.481], [9.14, 7.443, 21.558], [6.371, 5.691, 23.32], [2.421, 7.44, 22.954], [6.418, 7.438, 21.362], [1.17, 7.443, 21.369], [5.296, 5.739, 19.625], [3.891, 0.442, 21.556], [5.462, 4.093, 17.63], [6.942, 0.482, 13.658], [2.425, 0.439, 22.955], [2.576, 9.272, 19.577], [6.719, 7.375, 19.231], [2.908, 4.202, 17.733], [10.525, 3.826, 18.194], [5.276, 2.214, 19.597], [1.123, 5.694, 23.321], [8.052, 3.815, 17.587], [8.813, 5.692, 23.373], [5.004, 5.689, 21.845], [4.019, 5.877, 17.955], [6.375, 2.193, 23.316], [5.25, 0.314, 17.674], [8.009, 7.144, 17.546], [9.405, 5.619, 18.008], [5.288, 9.227, 19.74], [9.144, 0.44, 21.564], [1.169, 0.439, 21.374], [6.418, 0.439, 21.363], [9.122, 9.0, 17.747], [10.255, 5.693, 21.849], [2.302, 5.018, 15.219], [1.102, 0.448, 15.634], [1.407, 1.26, 13.527], [2.56, 1.609, 12.216], [10.272, 5.096, 16.095], [10.417, 0.34, 17.572], [3.904, 2.209, 17.703], [8.61, 4.768, 12.753], [4.588, 6.151, 15.852], [10.487, 7.468, 17.728], [6.547, 3.896, 16.163], [6.002, 7.1, 13.337], [10.501, 9.318, 14.627], [10.358, 2.256, 13.568], [6.769, 7.249, 15.424], [9.175, 5.236, 14.438], [7.904, 9.187, 16.001], [7.462, 5.171, 15.282], [5.79, 2.535, 13.397], [9.52, 1.475, 15.033]]}, "notes_on_the_results": {"known_limit": "Where our DFT code holds a lanthanide's 4f shell in the core, it uses pslibrary's PAW files with an added f projector. That projector was set by agreement with VASP, so a repeat in VASP isn't wholly independent. "}, "run_times": ["melt and quench of 2 cells with the learned potential PET-MAD, 64 runs (164 atoms): 2,379 to 7,115 s each on 4 vCPUs (AMD EPYC, Intel Xeon).", "r²SCAN relaxation in our DFT code, 128 runs (164 atoms): 133 to 1,207 s each on 16 vCPUs (AMD EPYC, Intel Xeon).", "HSE06 single point in our DFT code, 4 runs (164 atoms): 446 to 975 s each on 16 vCPUs (AMD EPYC, Intel Xeon)."]}